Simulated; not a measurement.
{"material": "Co(0001) on Hf-ended SrHfO₃(010) (orthorhombic perovskite structure)", "family": "metal films on oxides and halides", "design": {"metal": "Co(0001)", "substrate": "SrHfO3(010):Hf"}, "interface": "Co(0001) on Hf-ended SrHfO₃(010) (orthorhombic perovskite structure)", "metal_structure": "hcp", "model": "A clean film on a clean face, at 0 K. It is strained to a common cell with at least six of its atoms to a layer, and never to a smaller one or a multiple of that, even where the two lattices match, so it usually meets the face at many different sites. The work of adhesion is the work to part them, or twice the metal's surface energy if that is less. The contact angle follows from it by the Young–Dupré equation.", "method": "r²SCAN+rVV10 with PAW at 450 eV, in the DFT code. The learned potential PET-MAD searched for the face's reconstruction and the film's placing, and DFT relaxed the lowest that it found, with the ceramic's lower half held and the film's outer layers rigid. There is no dipole correction. Each material's crystal and surface energy, and an insulator's band edges, were calculated once beforehand, and aren't among this design's timed runs.", "check_against_measurements": {"summary": "The work of adhesion was compared with published wetting, mostly read at second hand (Harding 1970, Ogino 1973, Li 1992, Gladkikh 2015, and others). Nearly all is of liquid drops, whose works were divided by 0.78, the median ratio of the liquids' measured tensions to the calculated surface energies. On 46 pairs, changes were 0.73 J/m² off, against 0.84 for predicting none, but changes of substrate alone were no better than predicting none, and Fe, Co and Ni on silica came out about 1 J/m² too low. So the least change is supported only for a change of metal. A single contact angle, fitted to all pairs, does better, at 0.60. Pairs that reacted in the laboratory were left out, though some are allowed here, such as Ti on MgO. The angle was not scored, and the height and the barrier are unchecked. Three pairs that were found later, on Y₂O₃ and BaTiO₃, were missed by 0.4 to 0.6 J/m², and leave those figures nearly as they are. Only 16 of the listed crystals were compared, so the rest are unchecked, as are films of Sb, Bi and compounds.", "properties": {"work of adhesion": {"bar": "missed, with an error in a change of 0.73 J/m² where at most 0.45 was allowed, and 73% of signs right where 80% were needed", "least_change_taken_as_resolved": "0.8 J/m²"}}, "failed": {"a work of adhesion's change between two substrates": "an error in a change of 0.68 J/m², against a bar of 0.45 and 0.60 for predicting no change"}}, "known_limit": "The work to part is the strained film's, while the metal's surface energy is the unstrained one. The contact angle, the cap on the work of adhesion and any interface energy therefore mix the two, and may be biased where the strain changes the film's area by over 5%, as it does in this cell. The size of that bias wasn't calculated.", "warnings": ["This face's ending names its highest atoms, or an ionic crystal's highest cation, which needn't make up its whole outer plane.", "The pair was screened for reactions by a potential with no spin, which can miss this metal's."], "work_of_adhesion_J_per_m2": 1.46, "work_to_part_J_per_m2": 1.46, "work_to_part_before_sides_relax_J_per_m2": 2.09, "work_to_part_by_PET_MAD_J_per_m2": 1.46, "given_back_as_sides_relax_J_per_m2": {"film": 0.31, "ceramic": 0.32}, "contact_angle_degrees": 115, "metal_surface_energy_J_per_m2": 2.55, "ceramic_surface_energy_mean_of_both_faces_J_per_m2": 1.52, "first_layer_above_highest_ceramic_atom_angstrom": 1.96, "first_layer_to_nearest_ceramic_atom": {"Co–Sr": {"least_angstrom": 4.18, "mean_angstrom": 4.79, "film_atoms": 20, "film_atoms_near_the_least": 5, "near_means_within_angstrom": 0.35}, "Co–O": {"least_angstrom": 1.94, "mean_angstrom": 2.68, "film_atoms": 20, "film_atoms_near_the_least": 8, "near_means_within_angstrom": 0.35}, "Co–Hf": {"least_angstrom": 2.7, "mean_angstrom": 3.09, "film_atoms": 20, "film_atoms_near_the_least": 12, "near_means_within_angstrom": 0.35}}, "in_the_top_angstrom_of_a_cell_of_the_bare_face": "4 O and 2 Hf", "area_angstrom2": 99.8, "film_principal_strains": [-0.007, -0.0448], "angle_as_laid_between_film_shortest_in_plane_bond_and_face_shortest_repeat_degrees": 14.0, "k_mesh": [3, 2, 1], "electron_barrier_with_HSE06_edges_eV": 2.56, "ceramic_HSE06_gap_on_its_mesh_eV": 5.88, "barrier_range_over_the_middle_atoms_eV": 0.46, "barrier_definition": "The bulk's HSE06 conduction edge, lined up on the electrostatic potential at the slab's middle atoms, less the slab's r²SCAN+rVV10 Fermi level. The range is the span of those atoms' line-ups. That span is between single sites of a thin, relaxed slab, and isn't the mean's error. In 173 test designs the innermost atoms alone moved the mean by at most about 0.25 eV.", "bulk_HSE06_and_r2SCAN_edges_seconds_on_16_CPUs": 79, "crystals": ["SrHfO₃ is indexed in Pnma, with a = 5.781 Å, b = 8.139 Å, c = 5.754 Å, as DFT relaxed it. It started from the Materials Project's entry mp-3378, which PET-MAD relaxed first."], "structure_relaxed_by_PET_MAD": {"cell_angstrom": [[5.754, 5.781, 0.0], [-11.507, 5.781, 0.0], [0.0, 0.0, 25.389]], "elements": ["Sr", "Sr", "Sr", "Sr", "Sr", "Sr", "O", "O", "O", "O", "O", "O", "O", "O", "O", "O", "O", "O", "Hf", "Hf", "Hf", "Hf", "Hf", "Hf", "O", "O", "O", "O", "O", "O", "Sr", "Sr", "Sr", "Sr", "Sr", "Sr", "O", "O", "O", "O", "O", "O", "O", "O", "O", "O", "O", "O", "Hf", "Hf", "Hf", "Hf", "Hf", "Hf", "O", "O", "O", "O", "O", "O", "Co", "Co", "Co", "Co", "Co", "Co", "Co", "Co", "Co", "Co", "Co", "Co", "Co", "Co", "Co", "Co", "Co", "Co", "Co", "Co", "Co", "Co", "Co", "Co", "Co", "Co", "Co", "Co", "Co", "Co", "Co", "Co", "Co", "Co", "Co", "Co", "Co", "Co", "Co", "Co", "Co", "Co", "Co", "Co", "Co", "Co", "Co", "Co", "Co", "Co", "Co", "Co", "Co", "Co", "Co", "Co", "Co", "Co", "Co", "Co", "Co", "Co", "Co", "Co", "Co", "Co", "Co", "Co", "Co", "Co", "Co", "Co", "Co", "Co", "Co", "Co", "Co", "Co", "Co", "Co"], "positions_angstrom": [[-5.853, 11.34, 5.641], [-0.099, 5.559, 5.641], [-5.853, 5.559, 5.641], [-2.777, 8.449, 5.642], [-8.531, 8.449, 5.642], [-2.777, 2.668, 5.642], [-0.382, 8.822, 5.5], [-6.136, 8.822, 5.5], [-0.382, 3.041, 5.5], [-2.494, 5.931, 5.5], [-8.248, 5.931, 5.5], [3.26, 5.931, 5.5], [-4.088, 9.878, 7.228], [1.665, 4.096, 7.228], [-4.088, 4.096, 7.228], [-4.542, 6.987, 7.228], [-10.296, 6.987, 7.228], [1.212, 6.987, 7.228], [-2.884, 5.756, 7.483], [-8.638, 5.756, 7.483], [2.87, 5.756, 7.483], [-5.747, 8.646, 7.483], [0.007, 2.865, 7.483], [0.007, 8.646, 7.483], [-7.004, 4.524, 7.822], [-7.004, 10.305, 7.822], [-1.251, 4.524, 7.822], [-1.626, 7.414, 7.822], [-7.38, 7.414, 7.822], [-1.626, 1.633, 7.822], [-2.863, 8.78, 9.552], [2.879, 3.03, 9.66], [-2.842, 3.028, 9.564], [0.001, 5.921, 9.554], [-5.753, 5.873, 9.585], [-0.05, 0.129, 9.622], [-9.108, 5.664, 9.599], [2.507, 5.674, 9.612], [-3.3, 5.727, 9.547], [-5.357, 8.732, 9.645], [0.437, 2.782, 9.558], [-5.31, 2.821, 9.546], [-1.503, 7.302, 11.093], [-7.242, 7.288, 11.126], [-1.538, 1.53, 11.13], [-7.162, 4.412, 11.027], [4.448, 4.448, 11.636], [-1.311, 4.409, 11.018], [-5.76, 8.597, 11.658], [-0.052, 2.91, 11.573], [-5.838, 2.951, 11.519], [-2.764, 5.764, 11.529], [-8.563, 5.803, 11.591], [2.86, 5.871, 11.64], [-4.332, 7.086, 11.88], [1.316, 1.3, 11.796], [1.246, 7.161, 11.922], [-4.113, 9.927, 12.224], [1.658, 4.124, 11.788], [-4.232, 4.261, 11.767], [1.895, 3.847, 13.694], [1.375, 1.464, 13.733], [0.178, 5.485, 14.026], [-0.379, 3.223, 14.141], [-0.928, 0.923, 14.012], [4.276, 4.369, 13.676], [-2.067, 4.952, 14.065], [-2.614, 2.617, 14.032], [2.574, 6.078, 14.183], [-3.891, 6.769, 13.784], [-4.353, 4.333, 13.693], [-4.866, 1.914, 13.808], [-5.568, 8.416, 14.197], [-6.144, 6.113, 14.021], [-6.683, 3.828, 14.024], [-1.501, 7.286, 13.94], [-7.808, 7.825, 13.981], [-8.365, 5.555, 14.18], [-3.222, 9.074, 13.848], [-10.657, 4.914, 13.89], [1.538, 5.09, 15.944], [1.03, 2.79, 15.88], [-0.175, 6.878, 15.868], [-0.747, 4.57, 15.975], [-1.329, 2.21, 15.958], [3.898, 5.687, 15.946], [-2.484, 6.298, 15.88], [-3.066, 3.973, 15.907], [-3.64, 1.683, 15.956], [-4.151, 7.995, 15.932], [-4.738, 5.683, 15.83], [-5.329, 3.374, 15.831], [-5.948, 9.8, 15.921], [-6.521, 7.42, 15.968], [-7.028, 5.116, 15.981], [-1.904, 8.6, 15.866], [3.278, 3.44, 15.783], [-8.823, 6.914, 15.937], [-9.399, 4.518, 15.947], [0.441, 0.501, 15.838], [1.957, 3.792, 17.885], [1.381, 1.479, 17.885], [0.231, 5.526, 17.885], [-0.345, 3.214, 17.885], [-0.92, 0.901, 17.885], [4.258, 4.37, 17.885], [-2.071, 4.948, 17.885], [-2.646, 2.635, 17.885], [2.532, 6.104, 17.885], [-3.797, 6.682, 17.885], [-4.372, 4.37, 17.885], [-4.948, 2.057, 17.885], [-5.523, 8.416, 17.885], [-6.098, 6.104, 17.885], [-6.674, 3.792, 17.885], [-1.496, 7.26, 17.885], [-7.825, 7.838, 17.885], [-8.4, 5.526, 17.885], [-3.222, 8.995, 17.885], [-10.701, 4.948, 17.885], [1.573, 5.141, 19.889], [0.998, 2.828, 19.889], [-0.153, 6.875, 19.889], [-0.728, 4.562, 19.889], [-1.304, 2.25, 19.889], [3.875, 5.719, 19.889], [-2.454, 6.297, 19.889], [-3.03, 3.984, 19.889], [-3.605, 1.672, 19.889], [-4.18, 8.031, 19.889], [-4.756, 5.719, 19.889], [-5.331, 3.406, 19.889], [-5.907, 9.765, 19.889], [-6.482, 7.453, 19.889], [-7.057, 5.141, 19.889], [-1.879, 8.609, 19.889], [3.299, 3.406, 19.889], [-8.784, 6.875, 19.889], [-9.359, 4.562, 19.889], [0.422, 0.516, 19.889]]}, "structure_relaxed_by_DFT": {"cell_angstrom": [[5.754, 5.781, 0.0], [-11.507, 5.781, 0.0], [0.0, 0.0, 25.389]], "elements": ["Sr", "Sr", "Sr", "Sr", "Sr", "Sr", "O", "O", "O", "O", "O", "O", "O", "O", "O", "O", "O", "O", "Hf", "Hf", "Hf", "Hf", "Hf", "Hf", "O", "O", "O", "O", "O", "O", "Sr", "Sr", "Sr", "Sr", "Sr", "Sr", "O", "O", "O", "O", "O", "O", "O", "O", "O", "O", "O", "O", "Hf", "Hf", "Hf", "Hf", "Hf", "Hf", "O", "O", "O", "O", "O", "O", "Co", "Co", "Co", "Co", "Co", "Co", "Co", "Co", "Co", "Co", "Co", "Co", "Co", "Co", "Co", "Co", "Co", "Co", "Co", "Co", "Co", "Co", "Co", "Co", "Co", "Co", "Co", "Co", "Co", "Co", "Co", "Co", "Co", "Co", "Co", "Co", "Co", "Co", "Co", "Co", "Co", "Co", "Co", "Co", "Co", "Co", "Co", "Co", "Co", "Co", "Co", "Co", "Co", "Co", "Co", "Co", "Co", "Co", "Co", "Co", "Co", "Co", "Co", "Co", "Co", "Co", "Co", "Co", "Co", "Co", "Co", "Co", "Co", "Co", "Co", "Co", "Co", "Co", "Co", "Co"], "positions_angstrom": [[-5.853, 11.34, 5.641], [-0.099, 5.559, 5.641], [-5.853, 5.559, 5.641], [-2.777, 8.449, 5.642], [-8.531, 8.449, 5.642], [-2.777, 2.668, 5.642], [-0.382, 8.822, 5.5], [-6.136, 8.822, 5.5], [-0.382, 3.041, 5.5], [-2.494, 5.931, 5.5], [-8.248, 5.931, 5.5], [3.26, 5.931, 5.5], [-4.088, 9.878, 7.228], [1.665, 4.096, 7.228], [-4.088, 4.096, 7.228], [-4.542, 6.987, 7.228], [-10.296, 6.987, 7.228], [1.212, 6.987, 7.228], [-2.884, 5.756, 7.483], [-8.638, 5.756, 7.483], [2.87, 5.756, 7.483], [-5.747, 8.646, 7.483], [0.007, 2.865, 7.483], [0.007, 8.646, 7.483], [-7.004, 4.524, 7.822], [-7.004, 10.305, 7.822], [-1.251, 4.524, 7.822], [-1.626, 7.414, 7.822], [-7.38, 7.414, 7.822], [-1.626, 1.633, 7.822], [-2.862, 8.79, 9.556], [2.895, 3.021, 9.66], [-2.848, 3.038, 9.556], [-0.008, 5.9, 9.558], [-5.776, 5.892, 9.594], [-0.046, 0.119, 9.624], [-9.083, 5.683, 9.589], [2.501, 5.701, 9.591], [-3.316, 5.753, 9.537], [-5.365, 8.716, 9.625], [0.425, 2.816, 9.554], [-5.305, 2.788, 9.544], [-1.513, 7.302, 11.097], [-7.248, 7.297, 11.177], [-1.543, 1.544, 11.135], [-7.136, 4.405, 11.066], [4.425, 4.448, 11.512], [-1.347, 4.421, 11.079], [-5.737, 8.634, 11.611], [-0.055, 2.912, 11.532], [-5.822, 2.918, 11.496], [-2.811, 5.794, 11.496], [-8.583, 5.791, 11.561], [2.853, 5.882, 11.572], [-4.386, 7.082, 11.865], [1.305, 1.306, 11.751], [1.266, 7.135, 11.932], [-4.122, 9.947, 12.069], [1.609, 4.172, 11.727], [-4.226, 4.243, 11.708], [1.896, 3.857, 13.631], [1.409, 1.479, 13.752], [0.202, 5.518, 14.135], [-0.348, 3.227, 14.234], [-0.892, 0.916, 14.132], [4.299, 4.414, 13.683], [-2.072, 4.97, 14.183], [-2.6, 2.629, 14.158], [2.58, 6.049, 14.293], [-3.847, 6.79, 13.928], [-4.351, 4.342, 13.645], [-4.876, 1.966, 13.976], [-5.567, 8.442, 14.302], [-6.111, 6.141, 14.088], [-6.662, 3.841, 14.152], [-1.517, 7.317, 14.075], [-7.85, 7.911, 14.088], [-8.345, 5.598, 14.284], [-3.222, 9.102, 13.856], [-10.666, 4.93, 13.948], [1.528, 5.07, 16.084], [1.035, 2.789, 16.011], [-0.182, 6.866, 16.057], [-0.768, 4.545, 16.149], [-1.326, 2.216, 16.138], [3.899, 5.683, 16.099], [-2.493, 6.289, 16.054], [-3.083, 3.959, 16.043], [-3.644, 1.637, 16.116], [-4.174, 7.988, 16.079], [-4.753, 5.668, 15.959], [-5.311, 3.361, 15.992], [-5.936, 9.793, 16.085], [-6.519, 7.413, 16.133], [-7.053, 5.102, 16.148], [-1.902, 8.585, 16.062], [3.287, 3.441, 15.957], [-8.82, 6.886, 16.109], [-9.386, 4.505, 16.044], [0.456, 0.506, 16.004], [1.982, 3.817, 18.154], [1.407, 1.505, 18.154], [0.256, 5.551, 18.154], [-0.319, 3.239, 18.154], [-0.894, 0.927, 18.154], [4.284, 4.395, 18.154], [-2.045, 4.973, 18.154], [-2.621, 2.661, 18.154], [2.558, 6.13, 18.154], [-3.771, 6.708, 18.154], [-4.347, 4.395, 18.154], [-4.922, 2.083, 18.154], [-5.498, 8.442, 18.154], [-6.073, 6.13, 18.154], [-6.648, 3.817, 18.154], [-1.47, 7.286, 18.154], [-7.799, 7.864, 18.154], [-8.374, 5.551, 18.154], [-3.196, 9.02, 18.154], [-10.676, 4.973, 18.154], [1.599, 5.166, 20.158], [1.023, 2.854, 20.158], [-0.127, 6.9, 20.158], [-0.703, 4.588, 20.158], [-1.278, 2.276, 20.158], [3.9, 5.744, 20.158], [-2.429, 6.322, 20.158], [-3.004, 4.01, 20.158], [-3.58, 1.697, 20.158], [-4.155, 8.057, 20.158], [-4.73, 5.744, 20.158], [-5.306, 3.432, 20.158], [-5.881, 9.791, 20.158], [-6.456, 7.478, 20.158], [-7.032, 5.166, 20.158], [-1.853, 8.635, 20.158], [3.325, 3.432, 20.158], [-8.758, 6.9, 20.158], [-9.333, 4.588, 20.158], [0.448, 0.541, 20.158]]}, "notes_on_the_results": {"warnings": ["The ceramic's top, from which the height is taken, is at its highest O, and 0.28 Å above the bare face's. Of the atoms in its outer 1 Å, 3 of 12 O have risen by 0.14 to 0.28 Å, 1 of 6 Hf has risen by 0.11 Å and 5 of 12 O have sunk by 0.14 to 0.25 Å. The rest have kept their heights within 0.1 Å."]}, "run_times": ["search of a film's placings with PET-MAD (140 atoms): 202 s on 16 vCPUs (AMD EPYC).", "r²SCAN+rVV10 relaxation of a slab (140 atoms): 679 s on 60 vCPUs (Intel Xeon).", "r²SCAN+rVV10 relaxation of a slab, 4 runs (60 to 80 atoms): 63 to 2,652 s each on 16 vCPUs (AMD EPYC).", "r²SCAN+rVV10 levels of a slab (140 atoms): 147 s on 60 vCPUs (Intel Xeon)."]}